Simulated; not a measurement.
{"formula": "GeS", "space_group": "P6_3mc", "property": "refractive index and optical absorption", "method": {"name": "r²SCAN+rVV10 by independent particles, moved to HSE06's gap, without excitons, local fields, phonons or spin–orbit coupling", "program": "dft", "known_error": "In our tests on 54 crystals with direct gaps over 1.2 eV, it missed the refractive index measured below the gap by 3% on average, while Abbe numbers were about a quarter too high, and absorption near the edge was often only half the measured."}, "notes": ["Local fields would lower the index and the absorption most for light polarised perpendicular to its layers. In our tests on four layered semiconductors, that index less the one within the layers was 0.2 to 0.6 too high, so a large birefringence may be half the real one, and a small one many times too small or of the wrong sign."], "caution": "The crystal's structure or ground state is in some doubt; see the notes after the results.", "structure": {"cell": {"a": 3.485, "c": 8.922}, "sites": [["Ge", "2a", 0, 0, 0], ["S", "2b", "1/3", "2/3", 0.1505]], "relaxed_in": "r²SCAN+rVV10", "starting_structure": "a calculated one from the Alexandria database"}, "values": {"refractive_index_at_long_wavelengths": 2.83, "electronic_permittivity": 7.98, "refractive_index_at_589_nm": 3.13, "refractive_index_at_589_nm_by_polarisation": {"across c": 3.16, "along c": 3.08}, "birefringence_at_long_wavelengths": 0.168, "birefringence_at_589_nm": 0.088, "abbe_number": null, "onset_of_direct_absorption_at_1_per_μm_eV": 2.49, "onset_above_band_gap_eV": 1.55, "onset_of_direct_absorption_at_10_per_μm_eV": 3.13, "direct_absorption_at_589_nm_per_μm": 0, "efficiency_of_an_ideal_solar_cell_0.5_μm_thick_by_direct_absorption_percent": 4.5}, "measured": ["Measured on GeS (Pnma): electronic permittivity 14.8 (along c).", "Measured on GeS (Pnma): refractive index 3.267 (at 589 nm).", "Measured on GeS (Pnma): refractive index 3.48 (at 589 nm).", "Measured on GeS (Pnma): refractive index 3.5 (single crystal, 298 K, zero-frequency limit, electronic part only)."], "ground_state": {"method": "r²SCAN+rVV10", "program": "dft", "energy_above_hull_meV_per_atom": 85, "magnetic_order": "none"}, "notes_on_the_results": {"notes": ["Every transition is moved up by 0.34 eV, which makes the least direct gap 2.17 eV, as in HSE06. The band gap in HSE06 is 0.94 eV, and without phonons nothing is absorbed between the two.", "The transition across r²SCAN+rVV10's least direct gap, at Γ, is allowed: its Kane energy 2|p|²/m is 1.82 eV, as a mean over polarisations (0.00 across c and 5.5 along c).", "Direct absorption that is under 1 per μm, but can still matter in a thick piece, begins at the least direct gap of 2.17 eV.", "Some polarisation reaches 1 per μm at 2.20 eV, and at 2.88 eV all of them do, a spread of 0.68 eV. By axis, it is first reached at 2.88 eV across c and 2.20 eV along c.", "Up to 9 eV, the mean ε₂, smoothed by 0.1 eV, has peaks of 11 at 3.9 eV, 13 at 5.5 eV and 12 at 6.4 eV.", "The mean index rises by 0.3193 from 656 to 486 nm, for an Abbe number of 6.7, which doesn't count, since the crystal absorbs at or near those wavelengths.", "Sunlight (AM1.5G) offers 51.4 mA/cm² above the band gap of 0.94 eV, of which a film 500 nm thick on a mirror, with no reflection at its front, absorbs 8.1 by direct transitions. With only the radiative loss of a perfect absorber with that gap, a film's efficiency would be 4.5%. With so indirect a gap a real film also absorbs with a phonon's help, as silicon does, and could be far more efficient.", "The onsets share the error of HSE06's gap. In our tests on 27 semiconductors to which it gave under 1 eV, HSE06 missed the measured gap by 0.2 eV on average.", "The remaining notes are on the crystal's structure and ground state.", "Another structure of this formula, a measured one (COD 2107064) in space group Pnma, lies 65 meV per atom below the crystal.", "At its size, the gap in r²SCAN+rVV10 is typically 20 to 40% too narrow, by our tests, and can be under half the real one."]}, "run_times": {"this_property": ["HSE06 single point with band energies (4 atoms, 192 k-points, bands at 2 k-points): 14 s on 16 vCPUs (AMD EPYC).", "r²SCAN+rVV10 single point with independent-particle optics (4 atoms, 400 k-points, 39 bands, k·p interpolation between the k-points): 15 s on 4 vCPUs (AMD EPYC).", "r²SCAN+rVV10 single point with independent-particle optics (4 atoms, 400 k-points, 1 k-point for the optics, 8 empty bands): 12 s on 4 vCPUs (AMD EPYC).", "Together these used 5.5 vCPU-minutes."]}}